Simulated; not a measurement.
{"formula": "Zr3CoIr2Ga2Al", "space_group": "Amm2", "property": "relaxed structure and formation energy", "method": {"name": "r²SCAN", "program": "dft", "known_error": "On magnetic metals in our tests, it missed measured formation enthalpies by 0.08 eV per atom and volumes by 2% on average. Its competing phases and elements may have used any of our builds. Put on one zero, their energies agreed within 0.13 meV per atom in nine of ten, but about one magnetic run in fifty ended in another state."}, "notes": ["A learned potential took the relaxation's first steps, and DFT finished it. No distortion of lower symmetry was looked for, except any that an order of spins or orbitals brings, so the crystal may be unstable against one.", "The values with spin–orbit coupling rest on a further run, with no atom moved and the spins started along c. All the others leave it out.", "The hull is built from a list of measured and predicted phases of these elements, in the same method. Most of those were relaxed by a learned potential and then loosely by DFT, which in a few left the potential's cell as it was.", "In our tests the cohesive energies of 22 transition metals missed by 0.4 eV per atom on average, and a compound carries its elements' errors in proportion.", "The states at the Fermi level are averaged over about 0.1 eV.", "A label such as Zr1 counts that element's sites, in the structure's order.", "Our list of phases has no other structure of this formula, so none was compared.", "r²SCAN puts the magnetic metals Cr, Fe and Co too low in energy beside many of their compounds, so one that has been made can seem unstable, most of all where that element is among its competing phases. In our tests, the formation energies of CoSb, Co₂P, Zr₂Co, HfCo₂, FeGe, FeSi and Cr₃Si lay about 0.1 to 0.2 eV per atom above measured ones, but those of Pt's alloys with Cr or Fe (CrPt₃, FePt, FePt₃ and Fe₃Pt) lay about as far below.", "r²SCAN can give a metal moments that are too large, or that the real one lacks, and can choose the wrong order."], "caution": "Some of these results are doubtful; see the notes after them.", "values": {"formation_energy_eV_per_atom": -0.817, "energy_above_hull_meV_per_atom": 17, "cohesive_energy_eV_per_atom": 5.85, "band_gap_eV": 0.0, "states_at_fermi_level_per_eV_per_atom": 0.47, "unenhanced_sommerfeld_coefficient_mJ_per_K2_per_mol_of_atoms": 1.1, "density_g_per_cm3": 9.8, "volume_Å3_per_atom": 16.62, "magnetic_order": "ferromagnetic", "kind_of_order_is_decided_in_this_method": false, "net_moment_μB_per_formula_unit": 0.75, "formation_energy_with_spin_orbit_eV_per_atom": -0.814, "band_gap_with_spin_orbit_eV": 0.0, "states_at_fermi_level_with_spin_orbit_per_eV_per_atom": 0.46, "dimensions_of_bonding": 3, "is_polar": true, "nearest_neighbours_Å": {"Co–Al": 2.49, "Co–Ga": 2.51, "Ir–Al": 2.69, "Zr–Ir": 2.76}, "neighbours": {"Zr1": "4 Ir at 2.78 Å, 1 Co at 2.80 Å, 4 Ga at 2.99 Å, 2 Al at 3.03 Å and 2 Zr at 3.29 Å", "Zr2": "4 Ir (2 at 2.76 and 2 at 2.79 Å), 1 Co at 2.85 Å, 4 Ga (2 at 2.98 and 2 at 3.00 Å), 2 Al at 3.01 Å and 2 Zr at 3.29 Å", "Co": "2 Al at 2.49 Å, 4 Ga at 2.51 Å and 3 Zr (1 at 2.80 and 2 at 2.85 Å)", "Ir": "1 Al at 2.69 Å, 2 Ga at 2.73 and 2.74 Å, 6 Zr (2 at 2.76, 2 at 2.78 and 2 at 2.79 Å) and 2 Ir at 3.29 Å", "Ga": "2 Co at 2.51 Å, 2 Ir at 2.73 and 2.74 Å and 6 Zr (2 at 2.98, 2 at 2.99 and 2 at 3.00 Å)", "Al": "2 Co at 2.49 Å, 2 Ir at 2.69 Å and 6 Zr (4 at 3.01 and 2 at 3.03 Å)"}, "shortest_distances_of_other_pairs_Å": {"Ga–Al": 3.25, "Co–Co": 3.29, "Ga–Ga": 3.29, "Al–Al": 3.29}, "lowest_mixture_of_other_formulas": [{"formula": "ZrCoIrAl", "space_group": "F-43m", "share_of_atoms": 0.444, "formation_energy_eV_per_atom": -0.814, "structure_is_from": "Alexandria"}, {"formula": "ZrIrGa", "space_group": "P-62m", "share_of_atoms": 0.333, "formation_energy_eV_per_atom": -0.932, "structure_is_by_analogy": true}, {"formula": "ZrGa", "space_group": "I4_1/amd", "share_of_atoms": 0.222, "formation_energy_eV_per_atom": -0.724, "structure_is_from": "the Materials Project"}], "energy_above_that_mixture_meV_per_atom": 17}, "structure": {"cell": {"a": 3.289, "b": 12.587, "c": 7.229}, "sites": [["Zr", "2a", 0, 0, 0], ["Zr", "4d", 0, 0.1972, 0.4176], ["Co", "2a", 0, 0, 0.6122], ["Ir", "4e", 0.5, 0.1647, 0.1158], ["Ga", "4e", 0.5, 0.1307, 0.7411], ["Al", "2b", 0.5, 0, 0.3528]], "relaxed_in": "r²SCAN", "before_relaxation": {"source": "a calculated one from the Open Quantum Materials Database", "space_group": "Amm2", "cell": {"a": 3.461, "b": 12.384, "c": 7.112}, "sites": [["Zr", "2a", 0, 0, 0], ["Zr", "4d", 0, 0.1997, 0.4083], ["Co", "2a", 0, 0, 0.6042], ["Ir", "4e", 0.5, 0.1646, 0.1094], ["Ga", "4e", 0.5, 0.1265, 0.7305], ["Al", "2b", 0.5, 0, 0.3558]]}}, "notes_on_the_results": {"notes": ["The formation energy is relative to ω-Zr (lower in r²SCAN than its usual form), ferromagnetic fcc Co (lower in r²SCAN than its usual form), fcc Ir, α-Ga and fcc Al.", "The magnetic order is undecided, since the lowest states are too close to rank with confidence."]}, "run_times": {"relaxation_and_ground_state": ["The learned potential PET-OMat, first guess at the structure, which DFT may not use (9 atoms): 9 s on 4 vCPUs (AMD EPYC).", "r²SCAN single point, 9 runs (9 atoms): from 12 s (210 k-points, light settings) to 31 s (324 k-points, spin-polarised, light settings) on 4 vCPUs (AMD EPYC), summing to 3.3 min.", "r²SCAN single point, 10 runs (spin-polarised): from 21 s (18 atoms, 112 k-points, light settings) to 45 s (36 atoms, 60 k-points, light settings) on 16 vCPUs (AMD EPYC), summing to 5.4 min.", "r²SCAN relaxation, 4 runs (spin-polarised): from 29 s (9 atoms, 256 k-points, 7 steps) to 2.2 min (18 atoms, 312 k-points, 5 steps) on 16 vCPUs (AMD EPYC), summing to 4.4 min.", "r²SCAN single point with band energies (9 atoms, 624 k-points, bands at 256 k-points, spin-polarised): 37 s on 16 vCPUs (AMD EPYC).", "r²SCAN single point with density of states (9 atoms, 144 k-points, 1,152-point k-mesh for the density of states, spin-polarised): 23 s on 16 vCPUs (AMD EPYC).", "r²SCAN+SOC single point with density of states (9 atoms, 144 k-points, 1,152-point k-mesh for the density of states): 65 s on 16 vCPUs (AMD EPYC).", "Together these used 3.4 vCPU-hours."]}}